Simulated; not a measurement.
{"formula": "CaCu4Ga8", "space_group": "I4/mmm", "property": "plasma frequency and Fermi velocity", "method": {"name": "r²SCAN", "program": "The DFT code and BoltzTraP2 26.3.1", "known_error": "In our tests on 28 metals, its plasma frequencies missed the measured ones by 13% in the median and were mostly too high, most of all in the magnets Fe and FeSn, at 1.7 and 2.6 times the measured."}, "notes": ["BoltzTraP2 interpolated the bands from 1765 irreducible k-points. The sums over the Fermi surface are at 300 K, without spin–orbit coupling. The plasma frequency is Drude's, unscreened. All electrons are taken to have one mean free path λ, which isn't calculated. Correlations that make electrons heavier are left out."], "structure": {"cell": {"a": 8.777, "c": 5.178}, "sites": [["Ca", "2a", 0, 0, 0], ["Cu", "8f", 0.25, 0.25, 0.25], ["Ga", "8i", 0.3466, 0, 0], ["Ga", "8j", 0.2798, 0.5, 0]], "relaxed_in": "r²SCAN", "starting_structure": "a calculated one from the Alexandria database"}, "values": {"plasma_frequency_eV": 5.45, "rms_fermi_velocity_1e5_m_per_s": 8.38, "resistivity_times_mean_free_path_1e-16_ohm_m2": 14.8, "lowest_plasma_frequency_eV": 5.37, "highest_plasma_frequency_eV": 5.62, "resistivity_times_mean_free_path_along_best_axis_1e-16_ohm_m2": 13.8, "resistivity_times_mean_free_path_along_worst_axis_1e-16_ohm_m2": 15.4}, "ground_state": {"method": "r²SCAN", "program": "dft", "energy_above_hull_meV_per_atom": 51, "magnetic_order": "none"}, "notes_on_the_results": {"notes": ["The plasma frequency is 5.37 eV in the ab plane and 5.62 along c, with a root mean square of 5.45. On their own k-mesh, these sums have 0.25 states per eV and atom at the Fermi level.", "The resistivity times λ is 15.4 × 10⁻¹⁶ Ω m² in the ab plane and 13.8 along c, with a harmonic mean of 14.8."]}, "run_times": {"this_property": ["r²SCAN single point with band energies (13 atoms, 256 k-points, bands at 46 k-points): 13 s on 4 vCPUs (AMD EPYC).", "r²SCAN single point with band energies, 9 runs (13 atoms, 256 k-points): from 12 s (bands at 120 k-points) to 35 s (bands at 882 k-points) on 16 vCPUs (AMD EPYC), summing to 3.5 min.", "BoltzTraP2, band interpolation and Boltzmann transport, 5 runs (13 atoms, 7 bands): from 8 s (46 irreducible k-points) to 31 s (1,765 irreducible k-points) on 4 vCPUs (AMD EPYC), summing to 79 s.", "Together these used 62 vCPU-minutes."]}}